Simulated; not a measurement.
{"subject": "Diffusion of one Cr adatom on V(110)", "series": ["Adatoms on V(110), in which the adatom changes", "Cr adatoms on metals' bcc (110) faces, in which the substrate's metal changes"], "substrate": "The cell has V₆₄ and one adatom, in 10.25 × 10.25 Å at 109°, and is 21.7 Å high. It was cut from the bcc crystal (a = 2.959 Å in PBEsol), with close-packed rows along x, and its lowest 32 atoms are held. The clean slab was relaxed in each semilocal method, also from one random shake, which found nothing lower by over 0.02 eV. No other reconstruction was tried, whatever the real face does.", "method": {"PBEsol": "Plane-wave PAW in the DFT code, with a cutoff of 420 eV (the middle of a smooth one), 3 × 3 k-points centred on Γ, Gaussian smearing of 0.15 eV extrapolated to zero, and a dipole correction. Spin is collinear, with a free moment. Each site and saddle is converged to 0.03 eV/Å on DFT's own forces, and each saddle's DFT curvature along its path is negative or nearly zero, unless a doubt says otherwise. Forces had an SCF tolerance of 1e-6 eV an atom, which is looser than the default. Each energy had the default, and the program's search for lower electronic states. In a magnetic slab that search keeps the order of the slab's moments.", "r²SCAN+rVV10": "Converged in the same way at its own lattice constant (+0.6%), with a cutoff of 510 eV. Its points began at PBEsol's, and it had no search of its own for other sites or paths.", "RPBE": "Converged in the same way at its own lattice constant (+2.1%), with a cutoff of 420 eV. Its points began at PBEsol's, and it had no search of its own for other sites or paths.", "search": "The learned potential PET-OMat-S v1.0.0, corrected to this case's 12 PBEsol points, proposed the structures. From 6 unlike places it found 1 site and traced 2 paths between sites, and 1 exchange with one surface atom, of which DFT followed the lowest if it came within about 0.6 eV of the hops. Every energy here is DFT's, but which sites a saddle joins, and the stability of each point in other directions, rest on that corrected potential. An exchange that DFT didn't follow can still end far below the adatom's lowest site.", "left_out": "The energies have no zero-point or thermal part, and no spin–orbit coupling. The cell is neutral, and the surface has no defects but those named."}, "known_errors": ["Against 87 measured barriers on flat faces, mostly of metals, r²SCAN+rVV10's median error is 26% (0.08 eV), more often too high than too low, which misses our mark of 20%. Between cases that share an adatom or a substrate and differ by over 0.1 eV, it has the right order in 169 of 186 pairs, with a mean error of 47% of the mean difference. The measurements have errors too, and those of different laboratories sometimes differ severalfold. On the 67 that all three have, the median errors are 25% in r²SCAN+rVV10, 26% in PBEsol and 19% in RPBE.", "Against 26 measured adsorption energies of metal atoms, nearly all on metals, r²SCAN+rVV10's median error is 26% (0.53 eV; always guessing the measured median gives 15%), and it binds too strongly in 21. That misses our mark of 10%.", "A harder search from other starts, begun on another potential, was made for 24 random cases of this sort. It changed none of 31 barriers by over 0.03 eV, and 2 more had a value in only one of the searches. Rearranged structures are only met by chance, and it met one over 0.1 eV below the usual search's lowest in 1 of those cases. In one its lowest site was 1.6 eV (20%) higher.", "In 15 random cases on flat metals, two more layers with a finer k-mesh and more vacuum changed barriers by a mean of 0.01 eV (2% of their mean size) and at most 0.03 eV, and adsorption energies by a mean of 0.04 eV (1% or less of their mean size) and at most 0.14 eV. In 1 case the larger cell gave no barrier. In one more the two cells' lowest sites were unlike structures, 2.8 eV apart.", "In 11 random cases on flat metals, a wider cell changed barriers by a mean of 0.01 eV (3% of their mean size) and at most 0.07 eV, and adsorption energies by a mean of 0.04 eV (1% of their mean size) and at most 0.11 eV. In one more the two cells' lowest sites were unlike structures, 1.1 eV apart."], "meanings": "An adsorption energy is from the clean slab and the free atom, and is negative where the atom binds. A barrier for hopping is the highest saddle on the lowest route that was found from the adatom's lowest site to a copy of it, less that site's energy. A structure counts as rearranged, and not as a site, if an atom of the slab has left its place, or if the adatom lies over 2 Å below where it would touch the slab from above (by covalent radii).", "doubts": ["Some of these results are doubtful; see the notes after them."], "energies_eV": {"barrier for hopping, in the easiest direction": {"PBEsol": 0.188, "r²SCAN+rVV10": 0.082, "RPBE": 0.15}, "adsorption energy": {"PBEsol": -3.542, "r²SCAN+rVV10": -2.979, "RPBE": -2.843}}, "agreement_between_methods": ["The barrier for hopping spans 0.106 eV among these 3 methods, or 76% of their mean size.", "The adsorption energy spans 0.699 eV among these 3 methods, or 22% of their mean size.", "They agree on the sign of each energy that more than one of them gives."], "rates_per_second": {"about": "At 25, 100, 250 and 400 °C, for crossing one copy of that saddle from the site that its barrier counts from, by transition-state theory with no tunnelling or recrossing. Every method takes PBEsol's prefactors, which treat the adatom alone, on a held slab, as a quantum harmonic oscillator. The prefactors haven't been checked against measurements, and an error of 0.1 eV in a barrier changes a rate 49-fold at 25 °C and 5.6-fold at 400 °C.", "hopping, in the easiest direction": {"prefactor": "3.2e12, 3.2e12, 3.2e12, 3.2e12 (from vibrations of 2.4, 2.7 and 4.3 THz at the site, and 2.5 and 3.5 THz across the saddle)", "note": "The barrier is under 3 kT from 100 °C in r²SCAN+rVV10, and from 400 °C in RPBE. The motion is then no longer by separate hops, and the rate is only a scale.", "PBEsol": "2.1e9, 9.3e9, 4.9e10, 1.2e11", "r²SCAN+rVV10": "1.3e11, 2.5e11, 5.2e11, 7.8e11", "RPBE": "9.4e9, 3.0e10, 1.1e11, 2.4e11", "fastest_over_slowest": "62, 27, 10, 6.2"}}, "routes_in_PBEsol": {"barrier for hopping, in the easiest direction": "Routes of this height span the whole plane. On the corrected potential one of them has 1 move, of 2.6 Å, and advances by (0.8, -2.4) Å."}, "sites_and_saddles_in_PBEsol": {"lowest site": {"place": "a long bridge (the lattice's own site)", "nearest_neighbours_A": "1 V at 2.26, 1 V at 2.27, 2 V at 2.67", "height_over_the_clean_slab's_outermost_atom_A": 1.67, "most_displaced_atom_of_the_slab": "V, by 0.08 Å", "adatom's_Bader_charge_e": -0.21, "adatom's_Hirshfeld_moment_muB": 2.47, "cell's_moment_muB": 1.21, "change_in_the_work_function_eV": -0.41, "atoms_around_the_adatom_A": "Cr 0.00 0.00 0.00; V -0.85 -1.20 -1.72; V 0.85 1.21 -1.72; V 1.74 -1.22 -1.62; V -1.73 1.23 -1.62; V 0.00 0.01 -3.71; V 0.05 -3.62 -1.63; V -3.43 -1.15 -1.63; V 3.44 1.17 -1.63; V -0.04 3.63 -1.63"}, "saddle of the hop": {"energy_over_the_lowest_site_eV": 0.188, "place": "a short bridge", "nearest_neighbours_A": "2 V at 2.28", "height_over_the_clean_slab's_outermost_atom_A": 1.76, "most_displaced_atom_of_the_slab": "V, by 0.13 Å", "adatom's_Bader_charge_e": -0.13, "adatom's_Hirshfeld_moment_muB": 2.95, "cell's_moment_muB": 1.7, "change_in_the_work_function_eV": -0.45, "adatom's_rough_share_of_the_motion_along_the_path": 0.95, "atoms_around_the_adatom_A": "Cr 0.00 0.00 0.00; V -1.37 0.03 -1.82; V 1.37 -0.04 -1.82; V 0.39 2.31 -1.68; V -0.38 -2.32 -1.68; V -2.16 2.44 -1.72; V 2.17 -2.45 -1.72; V -0.42 1.22 -3.76; V 0.43 -1.23 -3.76; V -2.93 -2.41 -1.72; V 2.94 2.41 -1.72"}}, "clean_surface": {"work_function_eV": {"PBEsol": 4.88, "r²SCAN+rVV10": 4.93, "RPBE": 4.61}, "top_layer's_d_band_centre_from_the_Fermi_level_eV": {"PBEsol": {"V": 0.76}}, "largest_Hirshfeld_moment_of_an_atom_muB": {"PBEsol": 0.0, "r²SCAN+rVV10": 1.69, "RPBE": 0.61}}, "free_atom": {"moment_muB": {"PBEsol": 6.0, "r²SCAN+rVV10": 6.0, "RPBE": 6.0}}, "notes_on_the_results": {"doubts": ["For the lowest site, the program warned in RPBE that it couldn't confirm the electronic state as the lowest.", "The methods give the adatom unlike spins at its lowest site, with 2.5 μB in PBEsol, 4.0 μB in r²SCAN+rVV10 and 3.6 μB in RPBE.", "The clean slab is magnetic in r²SCAN+rVV10 (up to 1.69 μB on an atom) and RPBE (up to 0.61 μB on an atom), but not in PBEsol. That magnetism may be an error of the functional, which its values then carry."]}, "run_times": ["r²SCAN+rVV10 relaxation of a bulk metal in the DFT code (1 atoms): 10 s on 8 vCPUs (AMD EPYC).", "r²SCAN+rVV10 relaxation of a clean slab (64 atoms): 3,314 s on 16 vCPUs (AMD EPYC).", "PBEsol relaxation of a bulk metal in the DFT code (1 atoms): 11 s on 8 vCPUs (AMD EPYC).", "PBEsol relaxation of a clean slab, 2 runs (64 atoms): 143 to 254 s each on 16 vCPUs (AMD EPYC).", "search for sites and paths on the learned potential PET-OMat-S v1.0.0 (65 atoms): 177 s on 8 vCPUs (Intel Xeon).", "PBEsol single points that steer the search in the DFT code, 4 runs (65 atoms): 13 to 24 s each on one H100.", "search for sites and paths on the learned potential PET-OMat-S v1.0.0, corrected to the DFT points so far, 3 runs (65 atoms): 101 to 200 s each on 8 vCPUs (AMD EPYC).", "PBEsol points that settle a minimum, and its search for lower states, in the DFT code (65 atoms): 46 s on one H100.", "PBEsol points that settle a saddle, and its search for lower states, in the DFT code (65 atoms): 32 s on one H100.", "PBEsol single point of a clean slab, with the search for lower states, in the DFT code (64 atoms): 211 s on 16 vCPUs (AMD EPYC).", "PBEsol states of a free atom in the DFT code (1 atoms): 10 s on 8 vCPUs (AMD EPYC).", "PBEsol single points for the adatom's vibrations in the DFT code, 2 runs (65 atoms): 25 to 31 s each on one H100.", "r²SCAN+rVV10 single point of a clean slab, with the search for lower states, in the DFT code (64 atoms): 36 s on one H100.", "r²SCAN+rVV10 states of a free atom in the DFT code (1 atoms): 31 s on 8 vCPUs (AMD EPYC).", "r²SCAN+rVV10 points that settle a minimum, and its search for lower states, in the DFT code (65 atoms): 92 s on one H100.", "r²SCAN+rVV10 points that settle a saddle, and its search for lower states, in the DFT code (65 atoms): 98 s on one H100.", "RPBE relaxation of a bulk metal in the DFT code (1 atoms): 10 s on 8 vCPUs (AMD EPYC).", "RPBE relaxation of a clean slab, 2 runs (64 atoms): 353 to 383 s each on 16 vCPUs (AMD EPYC).", "RPBE single point of a clean slab, with the search for lower states, in the DFT code (64 atoms): 347 s on 16 vCPUs (AMD EPYC).", "RPBE states of a free atom in the DFT code (1 atoms): 10 s on 8 vCPUs (AMD EPYC).", "RPBE points that settle a minimum, and its search for lower states, in the DFT code (65 atoms): 108 s on one H100.", "RPBE points that settle a saddle, and its search for lower states, in the DFT code (65 atoms): 70 s on one H100."]}